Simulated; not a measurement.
{"material": "Au₃Cu on c-BN(001)", "family": "contacts to nitride semiconductors", "design": {"semiconductor": "c-BN", "face": "(001)", "contact": "Au3Cu"}, "name": "Au₃Cu on c-BN(001)", "semiconductor": "c-BN", "semiconductor_face": "(001)", "contact": "Au3Cu", "contact_structure": "relaxed from COD 1510492", "contact_space_group": "Pm-3m", "spin": "none, so any magnetic order is left out", "terminating_element": null, "segregated_element": null, "method": "Periodic cells of alternating semiconductor and contact, each with two interfaces and its own orientation of the contact, which takes the strain. The learned potential PET-MAD chose each cell's endings and arrangement. Our DFT code then relaxed all but the semiconductor's middle in r²SCAN (PAW, 480 eV). A barrier joins r²SCAN's Fermi level to the bulk's HSE06 band edges through the electrostatic potential in that middle, with spin–orbit coupling in the valence edge. It and the interface energy are means of the cell's two interfaces. The interface energy is against the bulk semiconductor and the strained contact, whose strain energy is the learned potential's, at the chemical potentials given, which are in the middle of any range that is left free, and against the pure element for any added atoms. That with no reservoir has each cell at the potentials that favour it least, of those that the two crystals allow. A relaxation has settled once its forces are under 0.12 eV/Å and the next step promises under 0.03 eV, or once they are under 0.35 eV/Å and two steps have gained under 0.03 eV.", "check_against_measurements": {"summary": "This method failed its comparison with measurements on such contacts. Against published electron barriers of 13 contacts on GaN and AlN, it was 1.16 eV off (root mean square), though studies of n-type and p-type layers differ by more than that among themselves. Within one study, the difference between two contacts was 1.00 eV off, which is worse than the 0.42 eV of predicting none. AlGaN₂, BN, most compounds and interface energies are unchecked. That comparison came before the search was made to favour stoichiometric faces, and a rerun of most of its cases was still worse than predicting none. The calculated gaps of GaN and AlN are 3.15 and 5.61 eV, against a measured 3.43 (Liu et al., MRS Proceedings) and 6.02 (Physical Review B 82, 075208, 2010). So these values are this method's, and aren't known to be a real contact's.", "properties": {}}, "notes": ["with one cell, the barrier is that of the arrangement found, and another search could give a different one", "every interface is clean and at 0 K; the search lets the outer 3 to 4 Å of each crystal mix, which for a reactive metal can take up most or all of the contact, as that may be only 11 Å thick", "the search is short and can miss the lowest arrangement, and the barriers have no image lowering or band bending", "the k-mesh is shifted to leave out the zone's centre, so states at a band's very edge aren't sampled; a negative barrier means that the Fermi level lies in the band, and its size is rough", "VASP supplied the band edges' small steps from the k-mesh to the true extrema, and the spin–orbit shift", "in choosing the cells, any more or less N than a stoichiometric face has was priced at whichever end of the semiconductor's range of chemical potentials favours it least"], "electron_barrier_eV": 3.63, "hole_barrier_eV": 2.15, "hse06_band_gap_eV": 5.78, "interface_energy_J_per_m2": 4.86, "interface_energy_with_no_reservoir_J_per_m2": 5.23, "values_are": "means over the cells", "cells_without_a_result": 0, "barrier_standard_error_eV": 0.27, "barrier_standard_error_is": "from the 0.27 eV by which such a contact's cells usually scatter", "chemical_potentials_against_the_elements_eV": {"B": -1.32, "N": -1.32, "Au": -0.01, "Cu": -0.05}, "cells": [{"contact_face": "(100)", "contact_strains_percent": [0.7, 0.7], "area_angstrom2": 32.6, "formula": "Au22B46Cu11N45", "electron_barrier_eV": 3.63, "hole_barrier_eV": 2.15, "interface_energy_J_per_m2": 4.86, "rough_electron_barriers_at_the_semiconductors_upper_and_lower_faces_from_the_field_in_its_middle_eV": [3.81, 3.44], "k_mesh": [6, 6, 1], "largest_force_eV_per_angstrom": 0.266, "relaxation_settled": true, "thickest_mixed_layer_angstrom": 0.0, "contact_atoms": 33, "contact_atoms_over_3.6_angstrom_from_the_semiconductors": 23, "structure_from_the_learned_potential": {"lattice_angstrom": [[2.555, 5.11, 0.0], [-5.11, 2.555, 0.0], [1.132, -0.648, 33.387]], "species": ["Au", "Au", "Au", "Au", "Cu", "Au", "Au", "Cu", "Cu", "B", "B", "B", "N", "N", "N", "N", "N", "B", "B", "B", "B", "B", "N", "N", "N", "N", "N", "B", "B", "B", "B", "B", "N", "N", "N", "N", "N", "B", "B", "B", "B", "B", "N", "N", "N", "N", "N", "B", "B", "B", "B", "B", "N", "N", "N", "N", "N", "B", "B", "B", "B", "B", "N", "N", "N", "N", "N", "B", "B", "B", "B", "B", "N", "N", "N", "N", "N", "B", "B", "B", "B", "B", "N", "N", "N", "N", "N", "B", "B", "B", "B", "B", "N", "N", "N", "N", "N", "B", "B", "B", "Cu", "Cu", "Au", "Au", "Au", "Au", "Cu", "Cu", "Au", "Au", "Au", "Au", "Cu", "Au", "Cu", "Au", "Au", "Au", "Au", "Au", "Cu", "Au", "Cu", "Au"], "cartesian_positions_angstrom": [[-4.253, 3.823, -11.229], [-1.755, 2.551, -11.085], [-2.964, 6.36, -11.054], [-0.461, 5.124, -10.892], [-0.897, 0.633, -9.27], [0.18, 3.018, -9.131], [-3.652, 2.162, -8.898], [-2.754, 5.14, -7.815], [-0.015, 5.09, -7.732], [-5.039, 2.553, -7.17], [0.125, 2.582, -7.09], [-2.726, 2.537, -7.026], [0.001, 1.288, -6.368], [-2.545, 3.779, -6.332], [-2.574, 6.495, -6.307], [-2.55, 1.321, -6.283], [0.002, 3.752, -6.264], [-1.276, 3.827, -5.429], [-1.299, 6.376, -5.424], [1.285, 3.848, -5.412], [-1.302, 1.284, -5.4], [-3.8, 3.832, -5.396], [-1.283, 5.107, -4.52], [-3.814, 5.105, -4.512], [-3.845, 2.556, -4.501], [1.268, 5.123, -4.507], [-1.274, 2.552, -4.499], [-0.001, 5.111, -3.61], [-2.557, 2.554, -3.605], [-2.55, 5.108, -3.607], [-0.006, 0.001, -3.602], [0.004, 2.556, -3.608], [0.0, 6.387, -2.71], [-2.555, 3.832, -2.71], [-2.555, 6.387, -2.71], [0.0, 1.278, -2.71], [0.0, 3.832, -2.71], [1.278, 3.832, -1.807], [-1.278, 1.278, -1.807], [-1.278, 3.832, -1.807], [-1.278, 6.387, -1.807], [-3.832, 3.832, -1.807], [1.278, 5.11, -0.903], [-1.278, 2.555, -0.903], [-1.278, 5.11, -0.903], [-3.832, 2.555, -0.903], [-3.832, 5.11, -0.903], [-2.555, 5.11, 0.0], [0.0, 0.0, 0.0], [0.0, 2.555, 0.0], [0.0, 5.11, 0.0], [-2.555, 2.555, 0.0], [-2.555, 6.387, 0.903], [0.0, 1.278, 0.903], [0.0, 3.832, 0.903], [0.0, 6.387, 0.903], [-2.555, 3.832, 0.903], [-1.278, 3.832, 1.807], [-1.278, 6.387, 1.807], [-3.832, 3.832, 1.807], [1.278, 3.832, 1.807], [-1.278, 1.278, 1.807], [-1.278, 5.11, 2.71], [-3.832, 2.555, 2.71], [-3.832, 5.11, 2.71], [1.278, 5.11, 2.71], [-1.278, 2.555, 2.71], [0.002, 2.558, 3.612], [0.0, 5.11, 3.606], [-2.556, 2.559, 3.611], [-2.554, 5.11, 3.612], [0.002, -0.006, 3.611], [0.007, 3.833, 4.506], [-2.552, 3.836, 4.512], [0.001, 6.386, 4.512], [-0.008, 1.274, 4.512], [-2.557, 6.386, 4.519], [-1.269, 3.836, 5.402], [-1.28, 1.277, 5.413], [1.276, 3.826, 5.42], [-3.832, 3.838, 5.41], [-1.275, 6.39, 5.416], [-1.278, 2.556, 6.301], [1.272, 5.1, 6.311], [-3.83, 2.571, 6.31], [-1.27, 5.107, 6.306], [-3.829, 5.107, 6.336], [-2.559, 2.611, 7.194], [0.005, 5.066, 7.198], [2.556, 5.116, 7.22], [0.016, 2.56, 7.243], [-2.562, 5.104, 7.245], [-0.079, 1.262, 8.094], [-2.478, 6.407, 8.089], [-2.559, 1.283, 8.108], [-0.032, 3.836, 8.121], [-2.52, 3.836, 8.13], [-1.278, 1.379, 8.839], [-1.282, 6.312, 8.845], [-1.275, 3.843, 8.927], [1.29, 3.962, 9.69], [-3.852, 3.724, 9.687], [-1.152, 2.388, 10.65], [-1.38, 5.301, 10.659], [2.549, 5.114, 11.756], [-3.805, 5.101, 12.16], [-2.487, 1.237, 12.58], [-1.202, 3.831, 12.744], [-0.574, 1.865, 14.326], [-3.182, 3.171, 14.284], [-1.879, 5.778, 14.316], [0.732, 4.465, 14.346], [-5.05, 2.547, 16.326], [-3.77, 5.073, 16.322], [-1.231, 3.82, 16.309], [-2.511, 1.291, 16.329], [-0.584, 1.909, 18.325], [-3.138, 3.189, 18.362], [-1.866, 5.736, 18.318], [0.689, 4.457, 18.278], [-5.067, 2.54, 20.291], [-3.805, 5.192, 20.335], [-1.206, 3.83, 20.333], [-2.484, 1.184, 20.308]]}, "structure_relaxed_in_r2scan": {"lattice_angstrom": [[2.555, 5.11, 0.0], [-5.11, 2.555, 0.0], [1.206, -0.686, 33.275]], "species": ["Au", "Au", "Au", "Au", "Cu", "Au", "Au", "Cu", "Cu", "B", "B", "B", "N", "N", "N", "N", "N", "B", "B", "B", "B", "B", "N", "N", "N", "N", "N", "B", "B", "B", "B", "B", "N", "N", "N", "N", "N", "B", "B", "B", "B", "B", "N", "N", "N", "N", "N", "B", "B", "B", "B", "B", "N", "N", "N", "N", "N", "B", "B", "B", "B", "B", "N", "N", "N", "N", "N", "B", "B", "B", "B", "B", "N", "N", "N", "N", "N", "B", "B", "B", "B", "B", "N", "N", "N", "N", "N", "B", "B", "B", "B", "B", "N", "N", "N", "N", "N", "B", "B", "B", "Cu", "Cu", "Au", "Au", "Au", "Au", "Cu", "Cu", "Au", "Au", "Au", "Au", "Cu", "Au", "Cu", "Au", "Au", "Au", "Au", "Au", "Cu", "Au", "Cu", "Au"], "cartesian_positions_angstrom": [[-4.305, 3.857, -11.21], [-1.822, 2.608, -11.098], [-3.031, 6.383, -11.049], [-0.55, 5.144, -10.925], [-1.054, 0.691, -9.406], [0.121, 3.042, -9.153], [-3.717, 2.206, -8.95], [-2.791, 5.154, -7.835], [-0.079, 5.086, -7.725], [-4.877, 2.538, -7.104], [0.143, 2.577, -7.108], [-2.811, 2.538, -7.023], [-0.004, 1.285, -6.383], [-2.543, 3.777, -6.338], [-2.56, 6.48, -6.298], [-2.536, 1.32, -6.301], [0.009, 3.742, -6.279], [-1.277, 3.809, -5.441], [-1.282, 6.362, -5.43], [1.295, 3.861, -5.42], [-1.294, 1.282, -5.419], [-3.788, 3.844, -5.396], [-1.278, 5.098, -4.533], [-3.814, 5.114, -4.513], [-3.835, 2.559, -4.499], [1.277, 5.125, -4.516], [-1.272, 2.546, -4.504], [0.001, 5.11, -3.62], [-2.552, 2.553, -3.603], [-2.544, 5.108, -3.611], [-0.002, 0.002, -3.605], [0.002, 2.554, -3.61], [0.0, 6.387, -2.71], [-2.555, 3.832, -2.71], [-2.555, 6.387, -2.71], [0.0, 1.278, -2.71], [0.0, 3.832, -2.71], [1.278, 3.832, -1.807], [-1.278, 1.278, -1.807], [-1.278, 3.832, -1.807], [-1.278, 6.387, -1.807], [-3.832, 3.832, -1.807], [1.278, 5.11, -0.903], [-1.278, 2.555, -0.903], [-1.278, 5.11, -0.903], [-3.832, 2.555, -0.903], [-3.832, 5.11, -0.903], [-2.555, 5.11, 0.0], [0.0, 0.0, 0.0], [0.0, 2.555, 0.0], [0.0, 5.11, 0.0], [-2.555, 2.555, 0.0], [-2.555, 6.387, 0.903], [0.0, 1.278, 0.903], [0.0, 3.832, 0.903], [0.0, 6.387, 0.903], [-2.555, 3.832, 0.903], [-1.278, 3.832, 1.807], [-1.278, 6.387, 1.807], [-3.832, 3.832, 1.807], [1.278, 3.832, 1.807], [-1.278, 1.278, 1.807], [-1.278, 5.11, 2.71], [-3.832, 2.555, 2.71], [-3.832, 5.11, 2.71], [1.278, 5.11, 2.71], [-1.278, 2.555, 2.71], [-0.001, 2.556, 3.614], [0.001, 5.111, 3.613], [-2.555, 2.556, 3.613], [-2.555, 5.112, 3.613], [-0.0, 0.003, 3.615], [0.001, 3.83, 4.513], [-2.56, 3.836, 4.511], [0.001, 6.389, 4.516], [0.002, 1.28, 4.521], [-2.561, 6.389, 4.515], [-1.278, 3.834, 5.41], [-1.28, 1.279, 5.421], [1.275, 3.829, 5.425], [-3.831, 3.839, 5.426], [-1.279, 6.392, 5.412], [-1.277, 2.559, 6.313], [1.274, 5.099, 6.322], [-3.822, 2.567, 6.318], [-1.281, 5.114, 6.308], [-3.834, 5.111, 6.348], [-2.56, 2.602, 7.211], [0.002, 5.065, 7.21], [2.56, 5.111, 7.223], [0.01, 2.569, 7.262], [-2.566, 5.1, 7.262], [-0.084, 1.255, 8.104], [-2.474, 6.411, 8.107], [-2.559, 1.278, 8.132], [-0.044, 3.844, 8.144], [-2.517, 3.823, 8.142], [-1.278, 1.405, 8.854], [-1.284, 6.262, 8.861], [-1.281, 3.822, 8.952], [1.321, 3.856, 9.702], [-3.874, 3.784, 9.697], [-1.118, 2.366, 10.679], [-1.441, 5.307, 10.695], [2.542, 5.11, 11.894], [-3.83, 5.101, 12.198], [-2.5, 1.237, 12.591], [-1.206, 3.821, 12.762], [-0.59, 1.872, 14.348], [-3.196, 3.169, 14.304], [-1.885, 5.764, 14.325], [0.723, 4.463, 14.364], [-5.053, 2.541, 16.3], [-3.773, 5.069, 16.311], [-1.231, 3.816, 16.277], [-2.526, 1.291, 16.299], [-0.583, 1.892, 18.277], [-3.134, 3.186, 18.327], [-1.87, 5.746, 18.276], [0.682, 4.457, 18.234], [-5.064, 2.531, 20.234], [-3.788, 5.176, 20.253], [-1.194, 3.828, 20.247], [-2.49, 1.192, 20.23]]}}], "notes_on_the_results": {"notes": ["the search could add or remove atoms at the chemical potentials given, as if from a reservoir, and the interface energy includes what that gained; had the two crystals been their only source, with pure elements left over, the same cells would give 5.23 J/m², or less if those elements reacted in turn"]}, "run_times": ["structure search with the learned potential PET-MAD (124 atoms): 556 s on 16 vCPUs (Intel Xeon).", "r²SCAN relaxation in our DFT code (124 atoms): 93 s on 16 vCPUs (AMD EPYC).", "r²SCAN single point in our DFT code (124 atoms): 687 s on 16 vCPUs (Intel Xeon)."]}